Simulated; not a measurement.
{"formula": "La4Y15Sc", "space_group": "P4/mmm", "property": "magnetic ground state among collinear orders", "method": {"name": "r²SCAN", "program": "dft", "known_error": "On metals with no moment on V to Ni or in an f shell in our tests, it told rightly whether a magnet has a net moment or is an antiferromagnet in 4 of 7, gave moments to 7 of 18 that have no magnetic order, and made weak magnets' moments several times too large. Its competing phases and elements may have used any of our builds. Put on one zero, their energies agreed within 0.13 meV per atom in nine of ten, but about one magnetic run in fifty ended in another state."}, "notes": ["The moments are spins alone, and a site's is that within a sphere whose radius is about 0.4 of its atom's shortest bond.", "A label such as Y1 counts that element's sites, in the structure's order.", "r²SCAN can give a metal moments that are too large, or that the real one lacks, and can choose the wrong order."], "caution": "Some of these results are doubtful; see the notes after them.", "values": {"magnetic_order": "antiferromagnetic", "kind_of_order_is_decided_in_this_method": true, "net_moment_μB_per_formula_unit": 0.0, "site_moments_μB": {"Y1": [0.13, -0.13], "Y5": [0.14, -0.14], "Sc": [0.74, -0.74]}, "list_of_orders": [{"order": "the ground state's order (spins opposed in all of the Sc–Sc pairs at 5.11 Å)", "energy_meV_per_magnetic_atom": -743}, {"order": "parallel spins (0.5 μB on only 3/7 of the Y)", "energy_meV_per_magnetic_atom": 0}, {"order": "another order (0.5 μB on only 5/7 of the Y)", "energy_meV_per_magnetic_atom": 25}]}, "structure": {"cell": {"a": 5.105, "c": 26.16}, "sites": [["La", "2g", 0, 0, 0.1956], ["La", "2g", 0, 0, 0.3985], ["Y", "1c", 0.5, 0.5, 0], ["Y", "2e", 0, 0.5, 0.5], ["Y", "2h", 0.5, 0.5, 0.1947], ["Y", "2h", 0.5, 0.5, 0.3983], ["Y", "4i", 0, 0.5, 0.094], ["Y", "4i", 0, 0.5, 0.2968], ["Sc", "1a", 0, 0, 0]], "relaxed_in": "r²SCAN", "starting_structure": "a calculated one from the Alexandria database"}, "ground_state": {"method": "r²SCAN", "program": "dft", "energy_above_hull_meV_per_atom": 36}, "notes_on_the_results": {"notes": ["By their coarse meshes of k-points, the list's energies can be several meV off.", "Spins are opposed in all of the Sc–Sc pairs at 5.11 Å and in none at 7.22 Å. The spins form alternating (110) layers, 3.6 Å apart.", "This is the lowest state found from 18 collinear starts. The list's distances and energies, per Sc, are from rougher runs with fewer k-points, on one structure close to the final one. With the two compared states relaxed and with the full k-points, this state lies 481 meV per Sc below parallel spins.", "In its magnetic order, a distortion shifts atoms by up to 0.05 Å, which is averaged out in the structure that is given."]}}